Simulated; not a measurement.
{"formula": "HoAgSn", "space_group": "P6_3mc", "property": "Mössbauer parameters", "of": {"nucleus": "119Sn"}, "method": {"name": "r²SCAN", "program": "our DFT code", "known_error": "In our tests its isomer shifts missed 27 measured ones by 0.12 mm/s on average, and its splittings were typically a quarter off, and too large for tin(II)."}, "notes": ["The parameters are for atoms at rest. Velocities are for the γ ray of 23.87 keV. The splitting has the sign of eQVzz, for the excited level's tabulated quadrupole moment Q of −132 mb (Stone, IAEA, INDC(NDS)-0833, 2021).", "The isomer shift is against CaSnO₃ or SnO₂, from the density at the nucleus by a straight line that is fitted to the measured shifts of 27 sites. How well it ranks similar crystals hasn't been tested. Any hyperfine field from the 4f moments of Ho is left out.", "Spin–orbit coupling is left out, which can move the gradients at and beside Sn. In our tests it moved some heavy elements' by next to nothing, and Bi's in Bi₂Se₃ by over half.", "The remaining notes are on the crystal's structure and ground state.", "Ho is calculated as trivalent, with its 4f electrons held in the core, so their moment and levels are left out. Its PAW file is pslibrary's, regenerated with an added f projector that was set by agreement with VASP.", "The ground state's values with spin–orbit coupling are our DFT code's without it, plus the changes that VASP finds in r²SCAN, since our DFT code can't add it with our PAW files that hold 4f electrons in the core."], "caution": "The crystal's structure or ground state is in some doubt; see the notes after the results.", "structure": {"cell": {"a": 4.684, "c": 7.384}, "sites": [["Ho", "2a", 0, 0, 0], ["Ag", "2b", "1/3", "2/3", 0.1812], ["Sn", "2b", "1/3", "2/3", 0.7793]], "relaxed_in": "r²SCAN", "starting_structure": "a calculated one from the Materials Project"}, "values": {"sites": {"Sn": {"isomer_shift_mm_per_s": 1.68, "quadrupole_splitting_mm_per_s": -0.48, "Vzz_1e21_V_per_m2": 5.85, "asymmetry": 0, "Vzz_axis": "along c (towards a neighbouring Ag)"}}}, "ground_state": {"method": "r²SCAN", "program": "our DFT code", "energy_above_hull_meV_per_atom": 0, "magnetic_order_without_4f_moments": "none"}, "notes_on_the_results": {"notes": ["By Löwdin's projections, Sn's valence shell holds 1.40 s and 3.40 p electrons, of which the p orbital along the axis of Vzz holds 1.09 electrons, and the two across it 1.16 each on average. These counts move charge from anions to cations, so they compare only between sites with like neighbours, and to about 0.03 electron. In our tests an imbalance of under 0.2 electron followed the gradient poorly. In a few test crystals an s electron was worth about +3.6 mm/s of shift, and a p electron −0.4.", "The remaining notes are on the crystal's structure and ground state.", "Learned potentials relaxed some other structures of this formula and put them higher, and DFT didn't calculate them, so one may still be lower."]}, "run_times": {"this_property": ["Our DFT code, r²SCAN single point with electric field gradients, 2 runs (6 atoms): 37 s (1,764 k-points) and 46 s (3,300 k-points) on 4 vCPUs (AMD EPYC).", "Our DFT code, r²SCAN single point (6 atoms, 847 k-points): 21 s on 4 vCPUs (AMD EPYC).", "Together these used 6.9 vCPU-minutes."]}}